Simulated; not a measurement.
{"fragment": "CH3N", "formula": "CH3N", "face": "hexagonal MoSi₂(10-11)", "about": "Part of a network of reactions for the thermal atomic layer deposition of MoSi2 on itself. The slab was cut from the crystal at rev-vdW-DF2's lattice (a = 4.612, c = 6.600 Å), and is 6.8 Å thick, with its lowest 45% of atoms held and Si outermost. In rev-vdW-DF2 it had the lowest surface energy, by only 0.7%, of 24 endings of 6 low-index faces that aren't polar, each in its smallest cell, at chemical potentials midway between those of the film's equilibria with its two neighbouring solids. In rev-vdW-DF2's tests of this slab with Cl, CO and an adatom, a finer k-mesh than the energies' moved an energy of adsorption by up to 0.02 eV (1.5%), a wider cell (where the site was the same) by 0.02 eV (1.3%), and more held layers by 0.03 eV (2.0%), where the percentages are of those energies' mean size. The solid MoSi2 of a cycle's reactions is the usual form, against which this one's static energy is +0.028 eV an atom in rev-vdW-DF2. The film is taken to be this form of the crystal, though it may grow in another, or be amorphous.", "method": "Plane-wave PAW DFT. rev-vdW-DF2 made the structures and vibrations, from starts that learned potentials proposed, and r²SCAN+rVV10, optB88-vdW and RPBE are single points on those structures. optB88-vdW is close kin to rev-vdW-DF2, so their agreement shows little, and RPBE has no dispersion, so it binds large fragments too weakly. A star marks what is adsorbed. Each fragment is alone in its cell on a clean face, where a film that grows is crowded and rough. Energies are electronic, with no zero-point energy unless they say so. The slab is Mo18Si42, with its lowest 27 atoms held, in a cell of 1.07 nm² by 22.5 Å, with a dipole correction. Its k-mesh is 2×2 shifted for structures and 3×3 for energies, which are extrapolated from a Gaussian smearing of 0.2 eV. Each energy had a search for lower electronic states. rev-vdW-DF2's also tested for a magnet, and the other methods have spin only where it found one. Free molecules and solids were relaxed in rev-vdW-DF2 too, in cells and meshes of their own, and each method has one cutoff for them and the slab. Atoms count as bonded within 1.22 times the sum of their covalent radii plus 0.1 Å, and hollows of different stacking aren't told apart. Wavenumbers are with the slab held still, so by the reduced mass the stretch of a bond to one of its atoms is too low, by up to about half where that atom is much the lighter.", "search": "The learned potential PET-MAD relaxed 40 starts, which were made by docking it at random sites. It then tried 16 changes to the lowest. Another learned potential relaxed 96 more starts. DFT relaxed 5 of the proposed structures.", "known_errors": ["Against 9 binding energies of H, O and small molecules on Ru, Rh and Ir, derived from measurements, the mean absolute error was 0.33 eV (29% of the mean size) in rev-vdW-DF2, 0.49 (43%) in r²SCAN+rVV10, 0.33 (29%) in optB88-vdW and 0.29 (25%) in RPBE. In rev-vdW-DF2, all of them were too strong. RPBE's error is mostly that of NH₃ and two alkanes, which it binds too weakly or not at all. In rev-vdW-DF2, 7 differences between them of over 0.2 eV (0.61 on average) were 25% off, and 100% had the right sign. So rev-vdW-DF2 missed our pass mark (0.2 eV and 25%, with differences under 50% off and 85% right in sign). Trends between faces are barely tested. No measured case had a halogen, a precursor or a large ligand, or was on Mo or a compound.", "A random 75 early fragments were searched again, about three times as hard and from another seed. In rev-vdW-DF2 that found a state over 0.1 eV lower (3% of a mean formation energy) in 6 of them, by at most 0.8 eV. The larger ones among them had had about 50 to 65 starts on PET-MAD, where later ones have 112."], "first_starts_that_became_something_else_on_PET-MAD": {"HCN* + 2 H*": 2}, "formation_energy_eV": {"reaction": "CH4(g) + NH3(g) → CH3N* + 2 H2(g)", "rev-vdW-DF2": 0.16, "r²SCAN+rVV10": 0.3, "optB88-vdW": 0.06, "RPBE": 0.98, "range": "0.92 eV, 245% of their mean size (0.24 eV without RPBE)", "signs": "agree"}, "in_rev-vdW-DF2": {"bonded": "N to 1 Mo and 2 Si", "bonds_to_the_slab_Å": {"N5–Si(s)": [1.84, 1.86], "N5–Mo(s)": [2.24]}, "own_bonds_Å": {"C1–H2": 1.1, "C1–H3": 1.1, "C1–H4": 1.1, "C1–N5": 1.48}, "bader_charge_e": -1.38, "bader_charges_e": {"C1": 0.31, "H2": 0.01, "H3": 0.02, "H4": 0.02, "N5": -1.75}, "work_function_eV": {"clean": 5.07, "with_it": 4.66}, "d_band_centre_of_the_bonded_atoms_when_clean_eV": -0.1, "largest_move_of_a_slab_atom_Å": 0.28, "wavenumbers_cm-1": "148 181 223 359 382 525 1024 1096 1116 1392 1432 1435 2919 2991 3009", "poses_and_their_eV_above_it_on_the_structures_mesh": [["N to 1 Mo and 2 Si", 0.0], ["N to 1 Mo and 1 Si", 0.22], ["N to 2 Si", 0.24]], "structure_Å": "C1 0.00 0.00 1.88; H2 0.79 0.30 2.59; H3 -0.11 -1.09 1.91; H4 -0.95 0.45 2.19; N5 0.35 0.42 0.51; Mo(s) -0.96 -0.08 -1.24; Si(s) 1.47 -0.60 -0.56; Si(s) 0.37 2.22 0.09"}, "run_times": ["a search for a fragment's poses with the learned potential PET-MAD (65 atoms): 158 s on 16 vCPUs (AMD EPYC).", "relaxations with a learned potential, and not DFT (65 atoms): 17 s on one shared H100.", "rev-vdW-DF2 relaxation of a slab, 6 runs (60 to 65 atoms): 35 to 233 s each on 16 vCPUs (AMD EPYC, Intel Xeon).", "rev-vdW-DF2 single point on a slab, with a search for lower electronic states, 3 runs (60 to 65 atoms): 17 to 202 s each on 16 vCPUs (AMD EPYC).", "r²SCAN+rVV10 single point on a slab, with a search for lower electronic states, 2 runs (60 to 65 atoms): 61 to 110 s each on 16 vCPUs (AMD EPYC).", "optB88-vdW single point on a slab, with a search for lower electronic states, 2 runs (60 to 65 atoms): 39 to 101 s each on 16 vCPUs (AMD EPYC, Intel Xeon).", "RPBE single point on a slab, with a search for lower electronic states, 2 runs (60 to 65 atoms): 34 to 55 s each on 16 vCPUs (Intel Xeon).", "rev-vdW-DF2 force constants of an adsorbate by finite differences in the DFT code (65 atoms): 720 s on 16 vCPUs (Intel Xeon)."]}